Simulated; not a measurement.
{"formula": "C5H6ClN3O", "space_group": "P2_1/c", "property": "electric field gradients and quadrupole couplings", "method": {"name": "r²SCAN+rVV10", "program": "dft", "known_error": "In our tests on 74 crystals, 83 quadrupole couplings of various elements lay typically 10% from the measured ones, and within 25% four times in five, though small ones can be far off."}, "notes": ["The gradients are for atoms at rest. Vzz is the tensor's principal value of largest size. A coupling is the size of eQVzz/h, for the isotope's tabulated quadrupole moment Q (Stone, IAEA, INDC(NDS)-0833, 2021). A site's number counts its element's sites in the structure's order.", "Our tests had no ²H, and no ¹⁴N in a molecule. Where water or a CH₃, NH₃ or NH₄ group turns, a measured coupling is an average, and can be far smaller.", "The remaining notes are on the crystal's structure and ground state.", "In a crystal of molecules, the gap in r²SCAN+rVV10 was typically 35 to 45% narrower than by G₀W₀ in our tests."], "values": {"sites": {"C1": {"Vzz_1e21_V_per_m2": -3.34, "asymmetry": 0.25}, "C2": {"Vzz_1e21_V_per_m2": -0.55, "asymmetry": 0.5}, "C3": {"Vzz_1e21_V_per_m2": 2.43, "asymmetry": 0.27}, "C4": {"Vzz_1e21_V_per_m2": -3.19, "asymmetry": 0.45}, "C5": {"Vzz_1e21_V_per_m2": 5.01, "asymmetry": 0.06}, "H1": {"Vzz_1e21_V_per_m2": 3.0, "asymmetry": 0.21, "isotope": "2H", "quadrupole_coupling_size_MHz": 0.207, "highest_NQR_line_MHz": 0.166}, "H2": {"Vzz_1e21_V_per_m2": 2.83, "asymmetry": 0.11, "isotope": "2H", "quadrupole_coupling_size_MHz": 0.196, "highest_NQR_line_MHz": 0.152}, "H3": {"Vzz_1e21_V_per_m2": 2.74, "asymmetry": 0.09, "isotope": "2H", "quadrupole_coupling_size_MHz": 0.189, "highest_NQR_line_MHz": 0.146}, "H4": {"Vzz_1e21_V_per_m2": 3.53, "asymmetry": 0.17, "isotope": "2H", "quadrupole_coupling_size_MHz": 0.244, "highest_NQR_line_MHz": 0.194}, "H5": {"Vzz_1e21_V_per_m2": 2.76, "asymmetry": 0.09, "isotope": "2H", "quadrupole_coupling_size_MHz": 0.191, "highest_NQR_line_MHz": 0.147}, "H6": {"Vzz_1e21_V_per_m2": 2.72, "asymmetry": 0.09, "isotope": "2H", "quadrupole_coupling_size_MHz": 0.188, "highest_NQR_line_MHz": 0.145}, "O": {"Vzz_1e21_V_per_m2": 16.7, "asymmetry": 0.58, "isotope": "17O", "quadrupole_coupling_size_MHz": 10.3, "highest_NQR_line_MHz": 2.93}, "N1": {"Vzz_1e21_V_per_m2": -6.59, "asymmetry": 0.64, "isotope": "14N", "quadrupole_coupling_size_MHz": 3.26, "highest_NQR_line_MHz": 2.96}, "N2": {"Vzz_1e21_V_per_m2": -7.15, "asymmetry": 0.37, "isotope": "14N", "quadrupole_coupling_size_MHz": 3.53, "highest_NQR_line_MHz": 2.98}, "N3": {"Vzz_1e21_V_per_m2": -7.12, "asymmetry": 0.49, "isotope": "14N", "quadrupole_coupling_size_MHz": 3.52, "highest_NQR_line_MHz": 3.07}, "Cl": {"Vzz_1e21_V_per_m2": 33.5, "asymmetry": 0.13, "Vzz_axis": "towards a neighbouring C", "isotope": "35Cl", "quadrupole_coupling_size_MHz": 66.1, "highest_NQR_line_MHz": 33.2}}}, "structure": {"cell": {"a": 3.671, "b": 16.395, "c": 10.658, "beta": 95.04}, "sites": [["C", "4e", 0.0416, 0.1092, 0.2392], ["C", "4e", 0.1588, 0.1863, 0.2741], ["C", "4e", 0.1772, 0.1258, 0.0382], ["C", "4e", 0.2945, 0.2303, 0.1754], ["C", "4e", 0.4331, 0.6486, 0.8954], ["H", "4e", 0.1071, 0.0368, 0.9042], ["H", "4e", 0.158, 0.2113, 0.3679], ["H", "4e", 0.2536, 0.6861, 0.9473], ["H", "4e", 0.2941, 0.1299, 0.8564], ["H", "4e", 0.2853, 0.5982, 0.8483], ["H", "4e", 0.3441, 0.1255, 0.5398], ["O", "4e", 0.4237, 0.1949, 0.7037], ["N", "4e", 0.0461, 0.0769, 0.1262], ["N", "4e", 0.1823, 0.0959, 0.9221], ["N", "4e", 0.3021, 0.2026, 0.0596], ["Cl", "4e", 0.1235, 0.5454, 0.1473]], "relaxed_in": "r²SCAN+rVV10", "starting_structure": "a measured one from the Crystallography Open Database"}, "ground_state": {"method": "r²SCAN+rVV10", "program": "dft", "energy_above_hull_meV_per_atom": 252, "magnetic_order": "none"}, "notes_on_the_results": {"notes": ["Among the atoms of Cl, Vzz lies along 2 different directions.", "By Löwdin's projections, Cl's p orbital along the axis of Vzz holds 1.29 electrons, and the two across it 1.93 each on average. These counts move charge from anions to cations, so they compare only between sites with like neighbours, and to about 0.03 electron. In our tests such counts followed large changes of a gradient, but not always those of about 10%."]}, "run_times": {"this_property": ["r²SCAN+rVV10 single point with electric field gradients (64 atoms, 72 k-points): 33 s on 16 vCPUs (Intel Xeon).", "r²SCAN+rVV10 single point (64 atoms, 72 k-points): 51 s on 16 vCPUs (Intel Xeon).", "Together these used 22 vCPU-minutes."]}}